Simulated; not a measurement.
{"formula": "Ca2Fe2O5", "space_group": "Pnma", "property": "relaxed structure and ground state", "method": {"name": "PBE+D3", "program": "dft", "in_general": "The crystal is relaxed with density functional theory in a plane-wave PAW code, using PBE+D3, with spin. That is PBE, a GGA functional, with the D3(BJ) correction for dispersion forces. DFT starts from a learned potential's guess (PET-MAD or PET-OMat) where that lies near the starting structure, and from the starting structure too where the guess goes far. A few collinear magnetic orders are tried wherever a moment survives, and the relaxation keeps the starting symmetry unless such an order lowers it. All this is at 0 K, for perfectly ordered crystals, without zero-point energy, spin–orbit coupling or a Hubbard U."}, "values": {"volume_Å3_per_atom": 12.32, "density_g_per_cm3": 4.07, "formation_energy_eV_per_atom": -2.145, "band_gap_eV": 0.24, "least_direct_gap_eV": 0.31, "magnetic_order": "antiferromagnetic", "net_spin_moment_μB_per_formula_unit": 0.0, "largest_atomic_spin_moment_μB": 3.45}, "structure": {"cell": {"a": 5.44, "b": 14.713, "c": 5.542}, "sites": [["Ca", "8d", 0.0337, 0.11, 0.4829], ["Fe", "4a", 0, 0, 0], ["Fe", "4c", 0.0535, 0.25, 0.9399], ["O", "4c", 0.3949, 0.25, 0.8678], ["O", "8d", 0.0286, 0.6405, 0.9218], ["O", "8d", 0.2225, 0.5194, 0.2764]], "relaxed_in": "PBE+D3", "starting_structure": "a measured one from the Crystallography Open Database", "before_relaxation": {"space_group": "Pnma", "cell": {"a": 5.425, "b": 14.784, "c": 5.593}, "sites": [["Ca", "8d", 0.0184, 0.1079, 0.4769], ["Fe", "4a", 0, 0, 0], ["Fe", "4c", 0.0538, 0.25, 0.9346], ["O", "4c", 0.4035, 0.25, 0.8797], ["O", "8d", 0.0267, 0.641, 0.9226], ["O", "8d", 0.2371, 0.5162, 0.2625]]}}, "measured": ["Measured at 300 K: a = 5.425 Å, b = 14.784 Å and c = 5.593 Å (Kagomiya et al., Physical Chemistry Chemical Physics, 2017; COD 7229416). The relaxed volume is 1.1% smaller. In the measured cell, the relaxed fractional coordinates put every atom within 0.13 Å of its measured place."], "notes_on_the_results": {"notes": ["Relaxed Ca₂Fe₂O₅: space group Pnma, 36 atoms in the primitive cell, 12.32 Å³ per atom, 4.07 g/cm³", "Neighbours: Ca has 6 O at 2.31 to 2.49 Å [1 more O at 2.92 Å]. Fe1 has 6 O (4 at 1.97 and 2 at 2.12 Å) [FeO₆ octahedron]. Fe2 has 4 O (2 at 1.84, 1 at 1.90 and 1 at 1.91 Å) [FeO₄ tetrahedron, angles 105 to 122°]. O1 has 2 Fe at 1.90 and 1.91 Å (129° apart) and 2 Ca at 2.34 Å. O2 has 2 Fe at 1.84 and 2.12 Å and 2 Ca at 2.31 and 2.45 Å. O3 has 2 Fe at 1.97 Å (159° apart) and 3 Ca (1 at 2.35, 1 at 2.45 and 1 at 2.49 Å). The shortest Ca–Fe distance is 3.01 Å, Ca–Ca 3.26 Å and Fe–Fe 3.44 Å.", "Formation energy: −2.145 eV per atom, from fcc Ca (space group Fm-3m), ferromagnetic bcc Fe (space group Im-3m) and O₂ molecules.", "Magnetism: antiferromagnetic, with no net moment. Spins are opposed in all of the Fe2–Fe2 pairs at 3.44 Å and in all of the Fe1–Fe2 pairs at 3.70 Å. The spins form alternating (120) layers, 2.2 Å apart. The pairs that O bridges at over 140° are Fe–O–Fe at 3.88 Å (159°), all opposed. The moments within atomic spheres, whose radii are about 0.4 of each atom's shortest bond and so grow with it, are Fe1 ±3.45, Fe2 ±3.23, O2 ±0.13 μB.", "This is the lowest state found from 45 collinear starts. On one structure close to the final one, rougher runs with fewer k-points give the states these energies in meV per Fe, by the share of pairs that are opposed: this order (all of Fe2–Fe2 at 3.44 Å, all of Fe1–Fe2 at 3.70 Å and all of Fe1–Fe1 at 3.88 Å), −316; all of Fe2–Fe2 at 3.44 Å, half of Fe1–Fe2 at 3.70 Å and none of Fe1–Fe1 at 3.88 Å, −203; all of Fe2–Fe2 at 3.44 Å, none of Fe1–Fe2 at 3.70 Å and all of Fe1–Fe1 at 3.88 Å, −156; parallel, 0. With each relaxed and with the full k-points, this state lies 242 meV per Fe below parallel spins. The list leaves out further states, from −152 up. In the list, the states at −203 and 0 are metals.", "Band gap (PBE+D3): 0.24 eV, indirect, from the zone-boundary point k = (0, 0, 0.5) to the zone-boundary point k = (0.5, 0, 0). The least direct gap is 0.31 eV, at the zone-boundary point k = (0, 0, 0.5). Here k is in the reciprocal axes of the conventional cell."]}, "run_times": {"this_calculation": ["The learned potential PET-OMat, first guess at the structure, which DFT may not use (36 atoms): 10 s on 4 vCPUs (AMD EPYC).", "PBE+D3 single point, 5 runs (36 atoms): from 14 s (50 k-points, light settings) to 2.2 min (18 k-points, spin-polarised) on 4 vCPUs, summing to 4.7 min.", "PBE+D3 single point, 48 runs (spin-polarised): from 14 s (36 atoms, 50 k-points, light settings) to 5.5 min (72 atoms, 24 k-points, light settings) on 16 vCPUs, summing to 41 min.", "PBE+D3 relaxation, 8 runs (spin-polarised): from 3.6 min (36 atoms, 100 k-points, 9 steps) to 54 min (72 atoms, 48 k-points, 13 steps) on 16 vCPUs, summing to 1.9 h.", "PBE+D3 single point with band energies, 2 runs (36 atoms, 100 k-points, spin-polarised): 45 s (bands at 38 k-points) and 75 s (bands at 130 k-points) on 16 vCPUs (AMD EPYC).", "s-dftd3, D3 dispersion energies at several volumes (36 atoms): 1 s on 4 vCPUs (Intel Xeon).", "Together these used 42 vCPU-hours."]}}